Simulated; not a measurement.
{"formula": "MgNb3Ru4", "space_group": "I4/mmm", "property": "electron–phonon coupling and superconductivity", "method": {"name": "Harmonic phonons and their coupling to the electrons by linear response in r²SCAN, without spin–orbit coupling, and then the isotropic Eliashberg equations, with an assumed μ* of 0.13, the conventional value (arXiv:cond-mat/9604124), which we take at the phonons' root mean square energy", "program": "dft", "known_error": "In our tests on 39 superconductors it gave 0.3 to 5.5 times the measured transition temperature, and typically 1.3 times, on 20 its λ was typically 1.5 times the value inferred from experiment, and a few metals that hardly superconduct, or don't, got transitions of up to 12 K."}, "notes": ["The mesh of phonons stands for a supercell 11 Å wide. The electrons' smearing of 0.4 eV, with which the phonons were calculated, can hide a weak charge-density wave. For the sums over the Fermi surface, the phonons and their coupling were interpolated onto a much denser mesh.", "Our own script gets the gap at 0 K, which is Δ and not 2Δ, from the isotropic transition by Mitrović's fit, the coherence length from that gap, and the penetration depth from λ and the plasma energy, as means over directions for a crystal without defects."], "structure": {"cell": {"a": 4.431, "c": 12.551}, "sites": [["Mg", "2a", 0, 0, 0], ["Nb", "2b", 0, 0, 0.5], ["Nb", "4e", 0, 0, 0.2468], ["Ru", "8g", 0, 0.5, 0.1251]], "relaxed_in": "r²SCAN", "starting_structure": "a calculated one from the Alexandria database"}, "values": {"electron_phonon_coupling_lambda": 0.66, "lambda_by_the_element_that_moves": {"Mg": 0.01, "Nb": 0.3, "Ru": 0.35}, "three_lowest_branches_share_of_lambda_percent": 44, "most_strongly_coupled_share_of_the_zone_that_gives_half_of_lambda_percent": 37, "superconducting_temperature_K": 3.9, "superconducting_temperature_at_other_mu_star_K": {"0.10": 5.4, "0.16": 2.6}, "superconducting_temperature_anisotropic_K": 4.5, "superconducting_temperature_by_mcmillans_formula_K": 4.2, "superconducting_temperature_by_allen_and_dynes_formula_K": 4.3, "superconducting_gap_meV": 0.6, "gap_spread_percent": 110, "london_penetration_depth_nm": 74, "coherence_length_nm": 86, "sommerfeld_coefficient_with_phonon_enhancement_mJ_per_K2_per_mol_of_formula_units": 13, "states_of_both_spins_at_fermi_level_per_eV_per_atom": 0.41, "plasma_energy_eV": 3.4, "root_mean_square_fermi_speed_1e6_m_per_s": 0.41, "coupling_weighted_logarithmic_mean_phonon_energy_meV": 16, "coupling_weighted_root_mean_square_phonon_energy_meV": 18, "lambda_times_mean_square_phonon_energy_meV2": 210, "phonon_energy_below_which_half_of_lambda_lies_meV": 16, "highest_phonon_energy_meV": 42}, "ground_state": {"method": "r²SCAN", "program": "dft", "energy_above_hull_meV_per_atom": 0, "magnetic_order": "none"}, "notes_on_the_results": {"notes": ["The anisotropic transition temperature is from equations that let the gap vary over the Fermi surface, and follow the density of states away from the Fermi level. At a quarter of that temperature, the middle 90% of the states at the Fermi level have gaps of 0.16 to 0.86 meV, a spread of 112% of their mean.", "With an eighth of the points on the mesh for the Fermi surface, λ comes out 3% lower, and the transition 0.4 K lower. The density of states on the mesh for the Fermi surface is 4% above the converged one, so λ is probably about as much too high. The figure that is given for the states at the Fermi level is the converged one, and not the mesh's. The phonons' own mesh wasn't refined. The phonons were calculated directly at none of the wavevectors that would double the primitive cell, so an instability there could be missed."]}, "run_times": {"this_property": ["r²SCAN single point, 2 runs (8 atoms): 8 s (75 k-points) and 20 s (800 k-points) on 4 vCPUs (Intel Xeon).", "r²SCAN relaxation (8 atoms, 288 k-points, 4 steps): 11 s on 4 vCPUs (Intel Xeon).", "r²SCAN DFPT electron–phonon coupling with its ground state, Boltzmann resistivity and Eliashberg equations (8 atoms, 243 k-points, 9-point q-mesh, 4,608-point fine k- and q-mesh): 19 min on 60 vCPUs (Intel Xeon).", "Together these used 19 vCPU-hours."]}}